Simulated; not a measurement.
{"formula": "Ba3Mo2O8", "space_group": "C2", "property": "band gap", "method": {"name": "HSE06, without phonons or spin–orbit coupling", "program": "dft", "known_error": "In our one test on a magnet of a 4d or 5d metal HSE06's gap was about 2 eV wider than the measured one, and in 44 magnetic insulators of 3d metals it missed by 0.7 eV on average."}, "notes": ["Those differ slightly, which adds to the error of any difference between the runs, and can by itself fail a check.", "Whether the gap is direct is judged in the zone of the magnetic cell, which is twice as large as the crystal's primitive cell and folds its bands.", "An atomic sphere holds only a third to three quarters of a 4d or 5d ion's spin.", "The remaining notes are on the crystal's structure and ground state.", "The gap in r²SCAN+U may be too narrow, but a U on Mo or W can also open a gap in a crystal that is really a metal.", "r²SCAN+U can choose the wrong magnetic order, or give one to a crystal that really has none.", "A U can give moments to a compound with one d electron that really has none, as it does the metal SrVO₃, and VO₂, whose ions really pair.", "With a U, an order of the d orbitals can distort a crystal far more than it really does."], "caution": "Some of these results are doubtful; see the notes after them.", "structure": {"cell": {"a": 10.433, "b": 5.952, "c": 7.898, "beta": 116.34}, "sites": [["Ba", "2a", 0, 0, 0], ["Ba", "4c", 0.2041, 0.9668, 0.6057], ["Mo", "4c", 0.0984, 0.4679, 0.7875], ["O", "4c", 0.0129, 0.7207, 0.298], ["O", "4c", 0.0341, 0.2411, 0.3117], ["O", "4c", 0.1926, 0.369, 0.0314], ["O", "4c", 0.2319, 0.4694, 0.6945]], "relaxed_in": "r²SCAN+U (U = 2.7 eV on Mo)", "starting_structure": "a calculated one from the Open Quantum Materials Database"}, "values": {"band_gap_eV": 2.05, "gap_type": "indirect", "least_direct_gap_eV": 2.12, "sizes_of_the_largest_moments_within_atomic_spheres_μB": {"Mo": 0.41}}, "ground_state": {"method": "r²SCAN+U", "program": "dft", "energy_above_hull_meV_per_atom": 73, "band_gap_eV": 1.55, "magnetic_order": "antiferromagnetic"}, "notes_on_the_results": {"notes": ["HSE06 can hold up moments and open a false gap in a compound of a 4d or 5d metal that is really a metal, as many ruthenates and molybdates are.", "The remaining notes are on the crystal's structure and ground state.", "The crystal's relaxation began in space group R-3m with 13 atoms in the primitive cell, and didn't keep that symmetry."]}, "run_times": {"this_property": ["HSE06 single point with band energies (26 atoms, 24 k-points, bands at 4 k-points, spin-polarised): 2.3 min on 16 vCPUs (AMD EPYC).", "PBEsol+U single point, 2 runs (26 atoms, 9 k-points, spin-polarised): 14 to 15 s each on 4 vCPUs (AMD EPYC).", "PBEsol+U search for the lowest filling of the orbitals (26 atoms, 9 k-points, spin-polarised, light settings): 1.7 min on 4 vCPUs (AMD EPYC).", "HSE06 single point with band energies (26 atoms, 24 k-points, bands at 4 k-points, spin-polarised): 5.2 min on 32 vCPUs (AMD EPYC).", "Together these used 3.5 vCPU-hours."]}}